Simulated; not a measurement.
{"formula": "Li3PO4", "space_group": "Pmn2_1", "property": "vacancy", "of": {"defect": "O vacancy", "site": ["O", "2a", 0, 0.8198, 0.8285], "charge": 0}, "method": {"name": "r²SCAN supercell, relaxed in a fixed cell", "program": "dft", "known_error": "In 25 pure metals the vacancy's energy was 0.3 eV from the measured one on average and up to 1.1 eV off, and O's in twelve oxides 0.8 eV and up to 1.9; no alloy or metallic compound was checked, and of magnetic compounds only two oxides, whose O vacancies were 0.3 and 0.9 eV too high."}, "notes": ["It is in a supercell of 128 atoms that repeats every 11.4 Å.", "In the compound the chemical potential of O is at most its element's, and wherever it is lower, the vacancy costs less by as much.", "Only the neutral defect was calculated, though in a crystal with a gap a charged one may cost less.", "An element's sites are numbered in the order in which the structure lists them.", "The remaining notes are on the crystal's structure and ground state.", "The gap in r²SCAN is typically 20 to 30% too narrow, by our tests."], "structure": {"cell": {"a": 6.086, "b": 5.213, "c": 4.83}, "sites": [["Li", "2a", 0, 0.1581, 0], ["Li", "4b", 0.2473, 0.3272, 0.5009], ["P", "2a", 0, 0.8254, 0.509], ["O", "2a", 0, 0.1065, 0.4072], ["O", "2a", 0, 0.8198, 0.8285], ["O", "4b", 0.2082, 0.6865, 0.4026]], "relaxed_in": "r²SCAN", "starting_structure": "a measured one from the Crystallography Open Database"}, "values": {"formation_energy_with_its_atom_put_in_its_element_eV": 5.42, "the_same_with_no_atom_moved_eV": 5.76, "element_as": "O₂ molecules", "change_of_net_moment_muB": 0.0}, "ground_state": {"method": "r²SCAN", "program": "dft", "energy_above_hull_meV_per_atom": 0, "magnetic_order": "none"}, "notes_on_the_results": {"notes": ["Of the sites that DFT relaxed, the cheapest is O2.", "Relaxing moves the nearest atom, P, by 0.20 Å inwards.", "The crystal's gap in r²SCAN is 6.83 eV, and the vacancy leaves 2.0 electrons in it, about 1.7 eV above the valence band. Further filled levels lie up to about 0.1 eV above the valence band.", "A learned potential (PET-OMat) gave DFT its first guesses, and found no other low minimum by pushing the atoms around this vacancy. Also relaxed: O1, 0.09 eV higher (its largest move is P's 0.16 Å and its highest filled level lies about 1.8 eV above the valence band); O3, 0.11 eV higher (its largest move is P's 0.17 Å and its highest filled level lies about 1.8 eV above the valence band)."]}, "run_times": {"this_property": ["The learned potential PET-OMat, relaxations of a supercell with a vacancy (127 atoms, 3 defect positions): 3.5 min on 16 vCPUs (AMD EPYC).", "r²SCAN relaxation in a fixed cell, 4 runs (4 k-points): from 24 s (127 atoms, 6 steps) to 36 s (128 atoms, 5 steps) on 16 vCPUs (Intel Xeon), summing to 1.9 min.", "r²SCAN single point, 12 runs (127 atoms): from 18 s (4 k-points) to 65 s (16 k-points) on 16 vCPUs (Intel Xeon), summing to 8.4 min.", "r²SCAN single point, 2 runs (16 atoms): 6 s (32 k-points) and 11 s (128 k-points) on 4 vCPUs (Intel Xeon).", "Together these used 3.7 vCPU-hours.", "Its runs, timed or not, include those on the perfect crystal, but not any shared ones behind its element's energy."]}}